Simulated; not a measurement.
{"formula": "LaSc2Ga6", "space_group": "P6/mmm", "property": "optical response and colour of a metal", "method": {"name": "r²SCAN", "program": "dft", "known_error": "In our tests on 21 metals, its reflectance near 633 nm missed the measured one by 4 percentage points in the median, but by 19 to 28 in copper, TiN and AuAl₂, and in an earlier test by 38 in VN."}, "notes": ["The spectrum is that of independent particles, without local fields or spin–orbit coupling. The free electrons' damping isn't calculated, but taken as 0.1 eV. The transitions between bands are smeared by 0.1 eV, and their lifetimes, which would smooth peaks and dips, are left out.", "A reflectance is a flat surface's at normal incidence, and the colour is that of its mirror reflection in daylight. They and ε are means over polarisations. The film is free-standing and has that mean ε, and the sunlight is AM1.5G. The sphere is far smaller than the wavelength, and a value for a range is a mean over photon energy. The dip is the lowest clear local minimum from 390 to 750 nm, and its place is only rough.", "r²SCAN misplaces the f levels of La, so the transitions from or to them are unreliable.", "The lowest plasmon is taken as the first energy at which ε₁ rises through zero with an ε₂ under 2, or under 5 if that zero is sharp. The strongest peak of energy loss can lie far higher. Over 8 eV ε₁ often grazes zero, so the plasmon can be many eV wide, and another zero could have counted. Its energy hasn't been tested against measurement."], "structure": {"cell": {"a": 7.228, "c": 4.078}, "sites": [["La", "1a", 0, 0, 0], ["Sc", "2c", "1/3", "2/3", 0], ["Ga", "6k", 0.3377, 0, 0.5]], "relaxed_in": "r²SCAN", "starting_structure": "a calculated one from the Alexandria database"}, "values": {"unscreened_plasma_energy_of_free_electrons_eV": 4.06, "least_unscreened_plasma_energy_over_polarisations_eV": 3.61, "polarisation_of_plasmon_and_onset": "across c", "lowest_plasmon_eV": 13.8, "interband_onset_eV": null, "reflectance_percent": {"450 nm": 45, "550 nm": 49, "633 nm": 52, "650 nm": 52}, "permittivity_at_633_nm": {"ε1": 2.7, "ε2": 20}, "dip_in_reflectance": {"wavelength_nm": 440, "reflectance_percent": 44}, "interband_ε2": {"0.5 eV": 18, "0.75 eV": 13, "1 eV": 13, "1.25 eV": 17, "1.5 eV": 22, "2 eV": 20, "3 eV": 17, "5 eV": 11}, "colour_CIELAB": {"L*": 76, "a*": 1, "b*": 4, "C*": 4}, "sunlight_absorbed_by_an_opaque_piece_percent": 48, "daylight_through_a_10_nm_film_percent": 25, "width_of_hyperbolic_range_eV": 0.0, "absorption_of_a_small_sphere_in_water_um2_per_um3": {"400 to 700 nm": 14, "700 to 1350 nm": 4.9}, "mean_interband_ε2_from_800_to_2500_nm": 16}, "ground_state": {"method": "r²SCAN", "program": "dft", "energy_above_hull_meV_per_atom": 79, "magnetic_order": "none"}, "notes_on_the_results": {"notes": ["The free electrons' plasma energy is 4.06 eV (4.3 across c and 3.6 along c). The plasmon is given for light polarised across c, where the crystal conducts best. That polarisation's ε₁ first rises through zero at 0.88 eV, but with an ε₂ of 15 that is too damped to count as a plasmon. The lowest zero that is sharp, or has little loss, is the plasmon at 13.80 eV.", "Up to 8 eV, the mean ε₂ of the transitions between bands has a local peak of 27 at 1.6 eV. For light polarised across c, the ε₂ of the transitions between bands is already over 1 at 0.3 eV, the lowest energy that is looked at, so no onset is given. A clear window, in which it stays under 1 just above the plasmon, is looked for only where the plasmon lies under 5 eV.", "At 633 nm, depending on the polarisation, it reflects 51% across c and 53% along c, a contrast of 2 points.", "The absorption of a small sphere of it in water has no strong, clear peak between 0.5 and 5 eV, but rises to 49 μm² per μm³ by 5 eV. The sphere's plasmon needs ε₁ near −3.5 and a small ε₂.", "From 3.34 eV to 4.02 eV, ε₁ is negative for one polarisation and positive for another, and that is the widest of several such stretches. But to count as hyperbolic it has to be larger in size than ε₂ in both, and no such range is 0.05 eV wide. Within that stretch it comes nearest at 3.67 eV, where ε is −2.7 + 16i across c and 2.0 + 12i along c."]}, "run_times": {"this_property": ["r²SCAN single point with independent-particle optics (9 atoms, 396 k-points, 133 bands, k·p interpolation between the k-points): 2.5 min on 4 vCPUs (Intel Xeon)."]}}